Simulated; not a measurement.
{"formula": "Cs2LiSnBr5", "space_group": "Cmc2_1", "property": "electric field gradients and quadrupole couplings", "method": {"name": "r²SCAN+rVV10", "program": "dft", "known_error": "In our tests on 74 crystals, 83 quadrupole couplings of various elements lay typically 10% from the measured ones, and within 25% four times in five, though small ones can be far off."}, "notes": ["The gradients are for atoms at rest. Vzz is the tensor's principal value of largest size. A coupling is the size of eQVzz/h, for the isotope's tabulated quadrupole moment Q (Stone, IAEA, INDC(NDS)-0833, 2021). A site's number counts its element's sites in the structure's order.", "Spin–orbit coupling is left out, which can move the gradients at and beside Sn. In our tests it moved some heavy elements' by next to nothing, and Bi's in Bi₂Se₃ by over half.", "The remaining notes are on the crystal's structure and ground state.", "The gap of a halide in r²SCAN+rVV10 is typically 25 to 35% too narrow, by our tests."], "structure": {"cell": {"a": 4.518, "b": 20.51, "c": 14.019}, "sites": [["Cs", "4a", 0, 0.1026, 0], ["Cs", "4a", 0, 0.1281, 0.3835], ["Li", "4a", 0, 0.4373, 0.2328], ["Sn", "4a", 0, 0.2108, 0.6705], ["Br", "4a", 0, 0.0593, 0.6428], ["Br", "4a", 0, 0.278, 0.031], ["Br", "4a", 0, 0.3126, 0.3128], ["Br", "4a", 0, 0.347, 0.6882], ["Br", "4a", 0, 0.4991, 0.3812]], "relaxed_in": "r²SCAN+rVV10", "starting_structure": "a calculated one from the Alexandria database"}, "values": {"sites": {"Cs1": {"Vzz_1e21_V_per_m2": -7.14, "asymmetry": 0.15, "isotope": "133Cs", "quadrupole_coupling_size_MHz": 0.592, "highest_NQR_line_MHz": 0.127}, "Cs2": {"Vzz_1e21_V_per_m2": -1.8, "asymmetry": 0.48, "isotope": "133Cs", "quadrupole_coupling_size_MHz": 0.149, "highest_NQR_line_MHz": 0.031}, "Li": {"Vzz_1e21_V_per_m2": 0.108, "asymmetry": 0.33, "isotope": "7Li", "quadrupole_coupling_size_MHz": 0.104, "highest_NQR_line_MHz": 0.053}, "Sn": {"Vzz_1e21_V_per_m2": -6.95, "asymmetry": 0.43}, "Br1": {"Vzz_1e21_V_per_m2": -6.99, "asymmetry": 0.36, "Vzz_axis": "at 62° to its shortest bond (to Li)", "isotope": "79Br", "quadrupole_coupling_size_MHz": 52.2, "highest_NQR_line_MHz": 26.6}, "Br2": {"Vzz_1e21_V_per_m2": -13.6, "asymmetry": 0.56, "Vzz_axis": "at 89° to its shortest bond (to Sn)", "isotope": "79Br", "quadrupole_coupling_size_MHz": 102, "highest_NQR_line_MHz": 53.5}, "Br3": {"Vzz_1e21_V_per_m2": -7.9, "asymmetry": 0.45, "Vzz_axis": "at 12° to its shortest bond (to Li)", "isotope": "79Br", "quadrupole_coupling_size_MHz": 59.0, "highest_NQR_line_MHz": 30.4}, "Br4": {"Vzz_1e21_V_per_m2": 16.7, "asymmetry": 0.19, "Vzz_axis": "along b (towards a neighbouring Sn)", "isotope": "79Br", "quadrupole_coupling_size_MHz": 125, "highest_NQR_line_MHz": 62.8}, "Br5": {"Vzz_1e21_V_per_m2": 4.28, "asymmetry": 0.43, "Vzz_axis": "towards a neighbouring Li", "isotope": "79Br", "quadrupole_coupling_size_MHz": 31.9, "highest_NQR_line_MHz": 16.4}}}, "ground_state": {"method": "r²SCAN+rVV10", "program": "dft", "energy_above_hull_meV_per_atom": 23, "magnetic_order": "none"}, "notes_on_the_results": {"notes": ["By Löwdin's projections, Br2's p orbital along the axis of Vzz holds 1.87 electrons, and the two across it 1.74 each on average; Br3's p orbital along the axis of Vzz holds 1.88 electrons, and the two across it 1.77 each on average; Br4's p orbital along the axis of Vzz holds 1.68 electrons, and the two across it 1.84 each on average. These counts move charge from anions to cations, so they compare only between sites with like neighbours, and to about 0.03 electron. In our tests an imbalance of under 0.2 electron followed the gradient poorly."]}, "run_times": {"this_property": ["r²SCAN+rVV10 single point with electric field gradients (18 atoms, 81 k-points): 10 s on 16 vCPUs (AMD EPYC).", "r²SCAN+rVV10 single point (18 atoms, 81 k-points): 34 s on 16 vCPUs (Intel Xeon).", "Together these used 12 vCPU-minutes."]}}